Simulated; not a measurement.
{"material": "amorphous AlN", "defect": "Sn in place of Al", "method": "These results are calculated by density functional theory, in the hybrid HSE06 unless a key names another functional. The film is modelled by 6 periodic cells, with no surface, which were chosen from 12 for a low energy and a wide gap. First the learned potential PET-MAD-S 1.6 quenched them from the melt at about 100 K/ps, with springs to keep hot anions from pairing. r²SCAN then aged each by keeping whichever of over 100 local disturbances lowered it, and r²SCAN+rVV10 relaxed it to zero stress. Plain r²SCAN then relaxed its atoms once more. Each site is a random Al atom of a cell. The film only relaxes about the defect, and isn't melted or annealed with it, so an impurity that was there during growth may be bonded otherwise. Our plane-wave PAW DFT code relaxed each charge at fixed volume and spin, first in r²SCAN (500 eV) from distorted starts and from the neighbouring charges' structures, and then in HSE06 (450 eV) from the best of those, at the k-point (¼, ¼, ¼), with Γ too for the band edges. Spin–orbit coupling and zero-point motion are left out. Charged cells have Kumagai and Oba's correction, and vertical levels that of Gake et al., both in our own code, with the film's dielectric constants from perturbation theory in r²SCAN, at Γ in one to three of its cells.", "known_error": "In our tests, mostly on vacancies, H and main-group guests in oxides and nitrides, a site's thermodynamic level in HSE06 moved by 0.05 eV in VASP at the same structures (root mean square), by 0.2 in a cell four times as large, and by 0.2 with 60% more starts, which moved a mean of six sites by 0.1. Most hardly moved, and a few by 1 eV or more. Those starts moved HSE06's vertical levels by 0.4 eV, and formation energies in both HSE06 and r²SCAN by 0.2, apart from two sites in Si₃N₄. Where we compared them, HSE06's gaps of such cells lay from about 1.5 eV under measured ones (SiO₂ and AlN) to about 1 over (Nb₂O₅), so whether a level near an edge is in a real film's gap isn't settled.", "check_against_measurements": "We found no measured level of an identified defect in an amorphous nitride. In HSE06, eleven vertical levels in amorphous oxides were 0.9 eV from measured absorption, photoemission and detrapping energies (root mean square), which misses our bar of 0.6, though an absorption also has the attraction that these leave out. The error in a change was 1.2 eV, against 2.1 for predicting none. HSE06's thermodynamic levels in two silicate glasses failed against redox potentials in melts: under 80% of pairs were in order, and changes were worse than predicting none. A melt compensates each charge and these cells don't, and the errors follow the defect's charge, by about 1 eV for each unit.", "definitions": "A level is the Fermi level at which two relaxed charges are equal in energy, whatever barrier lies between them. A vertical level keeps the atoms of its first charge, and has no attraction between electron and hole. Each method's edges are its own highest filled and lowest empty levels of the same cell with nothing added. They can be tail states, and they and the film's own traps can lie on the miscoordinated atoms that a fast quench leaves. U is the level at which a charge gains an electron less that at which it loses one. It is given only at sites where every carrier is on or beside the defect, and the spin on the Sn changes in both steps with no bond between anions made or broken, so its mean needn't be the difference of the mean levels. A carrier counts as spread if under about half of it lies in a sphere of 15 atoms' volume. So small a cell can't hold a shallow, hydrogen-like state. A state with no unpaired electron is spin-restricted. Each method has its own state of each charge, which is the lowest that it found, except that one with a spread carrier has to be 0.7 eV lower to count, and one with a carrier trapped elsewhere 0.5 eV. Charges that weren't tried can be lower, as the film itself can trap further carriers. A bond is any contact within 0.45 Å of the covalent radii's sum that no third atom bridges at over 80°. Formation energies have the Fermi level at the method's own valence edge, and exchange atoms with grey Sn and fcc Al. They leave out what the glass itself gained, where undoing the defect shows a gain. If the Sn held all the change, its formal valence would be the charge plus 3. An atom's spin or share is that in its Voronoi cell.", "charges_tried": ["+1", "0", "−1"], "site": "3 of 6", "place_angstrom": [7.41, 5.04, 7.98], "bonds_of_the_Al_that_was_there_in_r2scan": "N at 1.83, N at 1.83, N at 1.84, N at 1.92 Å", "the_host_cells_atoms_by_number_of_bonds_in_r2scan": {"Al": {"4": 52, "5": 2}, "N": {"3": 3, "4": 48, "5": 3}}, "structure_before_relaxing_made_from_the_r2scan_host": {"lattice_angstrom": [[10.705, 0.008, -0.05], [0.007, 10.596, -0.036], [-0.052, -0.034, 10.426]], "positions_angstrom": {"Al1": [0.18, 5.6, 6.19], "Al2": [9.74, 8.95, 0.03], "Al3": [0.81, 7.41, 4.49], "Al4": [8.64, 6.79, 5.51], "Al5": [7.85, 10.58, 8.71], "Al6": [9.98, 5.23, 3.28], "Al7": [3.62, 3.82, 0.92], "Al8": [7.0, 4.4, 2.62], "Al9": [1.84, 9.58, 0.05], "Al10": [10.07, 8.92, 7.12], "Al11": [5.59, 8.86, 8.34], "Al12": [6.46, 2.64, 7.84], "Al13": [5.96, 7.33, 3.9], "Al14": [3.19, 8.7, 2.7], "Al15": [0.47, 6.68, 9.17], "Al16": [4.3, 9.15, 5.43], "Al17": [2.91, 1.41, 4.51], "Al18": [2.12, 4.31, 3.84], "Al19": [-0.01, 2.29, 3.28], "Al20": [10.33, 1.39, 9.77], "Al21": [5.8, 7.03, 6.64], "Al22": [6.03, 1.78, 0.34], "Al23": [1.86, 9.56, 5.66], "Al24": [9.73, 3.55, 8.34], "Al25": [4.44, 5.4, 8.62], "Al26": [6.27, 4.8, 10.29], "Al27": [8.94, 8.24, 2.96], "Al28": [2.64, 1.92, 9.81], "Al29": [7.32, 9.58, 5.58], "Al30": [3.19, 8.3, 8.06], "Al31": [1.85, 4.06, 8.41], "Al32": [8.57, 0.94, 3.85], "Al33": [0.53, 4.23, 0.77], "Al34": [9.81, 0.95, 6.47], "Al35": [3.13, 6.24, 6.01], "Al36": [1.28, 0.94, 7.89], "Al37": [5.68, 10.45, 3.06], "Al38": [5.76, 1.91, 4.73], "Al39": [8.4, 3.54, 5.39], "Al40": [3.64, 7.24, 0.07], "Al41": [3.62, 3.23, 6.63], "Al42": [4.62, 9.96, 0.2], "Al43": [8.93, 6.2, 0.75], "Al44": [4.25, 5.97, 2.02], "Al45": [0.58, 10.03, 2.76], "Al46": [4.13, 0.78, 7.37], "Al47": [8.62, 3.26, 1.11], "Al48": [0.91, 7.22, 1.64], "Al49": [5.06, 4.71, 4.13], "Al50": [3.23, 1.11, 2.06], "Al51": [6.83, 8.67, 0.51], "Al52": [8.11, 7.39, 8.66], "Al53": [8.48, 0.32, 1.46], "N54": [9.85, 3.17, 10.23], "N55": [0.58, 10.27, 6.71], "N56": [6.72, 3.4, 0.99], "N57": [0.59, 3.99, 2.74], "N58": [9.0, 1.91, 2.27], "N59": [4.45, 5.41, 0.15], "N60": [7.79, 5.81, 9.69], "N61": [6.46, 10.6, 1.27], "N62": [7.19, 8.9, 9.14], "N63": [4.9, 6.19, 5.27], "N64": [6.61, 1.32, 9.07], "N65": [4.46, 1.24, 3.45], "N66": [10.4, 7.02, 3.04], "N67": [0.54, 9.0, 1.15], "N68": [2.75, 3.11, 5.08], "N69": [5.2, 2.13, 6.54], "N70": [2.11, 7.81, 9.44], "N71": [4.82, 8.82, 3.64], "N72": [5.82, 8.92, 6.45], "N73": [8.43, 8.01, 1.15], "N74": [1.66, 8.97, 3.89], "N75": [5.11, 8.23, 0.43], "N76": [7.69, 7.96, 4.39], "N77": [6.9, 0.4, 4.43], "N78": [9.37, 5.09, 5.05], "N79": [5.91, 5.89, 2.78], "N80": [3.18, 10.01, 1.32], "N81": [4.1, 2.0, 0.57], "N82": [2.02, 3.67, 10.25], "N83": [10.42, 1.91, 7.93], "N84": [4.74, 7.16, 8.19], "N85": [9.12, 0.07, 10.19], "N86": [3.3, 0.11, 5.81], "N87": [2.81, 7.11, 1.82], "N88": [0.28, 5.02, 7.99], "N89": [6.64, 3.56, 4.31], "N90": [1.51, 1.14, 3.07], "N91": [8.14, 3.51, 7.27], "N92": [2.87, 8.1, 6.28], "N93": [10.35, 7.49, 5.97], "N94": [7.57, 6.6, 7.03], "N95": [9.39, 10.05, 2.99], "N96": [3.17, 4.89, 7.42], "N97": [8.66, 4.9, 2.04], "N98": [3.66, 4.38, 2.74], "N99": [1.35, 0.59, 9.76], "N100": [5.85, 4.27, 8.54], "N101": [9.58, 2.03, 4.94], "N102": [4.12, 9.98, 8.68], "N103": [2.76, 2.12, 7.95], "N104": [9.89, 8.01, 8.79], "N105": [0.11, 6.04, 0.43], "N106": [8.57, 10.18, 6.89], "N107": [1.65, 5.79, 4.98], "Sn108": [7.41, 5.04, 7.98]}}, "gap_in_hse06_ev": 3.42, "gap_in_r2scan_ev": 2.65, "levels": [{"charges": "+1/0", "above_valence_edge_in_hse06_ev": 2.0, "below_conduction_edge_in_hse06_ev": 1.42, "above_valence_edge_in_r2scan_ev": 1.29}, {"charges": "0/−1", "above_valence_edge_in_hse06_ev": 0.86, "below_conduction_edge_in_hse06_ev": 2.56, "above_valence_edge_in_r2scan_ev": 0.32}, {"charges": "+1/−1", "above_valence_edge_in_hse06_ev": 1.43, "below_conduction_edge_in_hse06_ev": 1.99, "above_valence_edge_in_r2scan_ev": 0.8}], "vertical_levels": [{"from_charge": "0", "to_charge": "+1", "above_valence_edge_in_hse06_ev": 0.46, "below_conduction_edge_in_hse06_ev": 2.96}, {"from_charge": "0", "to_charge": "−1", "above_valence_edge_in_hse06_ev": 2.83, "below_conduction_edge_in_hse06_ev": 0.59}, {"from_charge": "−1", "to_charge": "0", "above_valence_edge_in_hse06_ev": 0.0, "below_conduction_edge_in_hse06_ev": 3.43, "notes_on_hse06": ["Here it lies within the valence band."]}], "u_by_charge_in_hse06_ev": {"0": -1.14}, "states_in_hse06": [{"charge": "+1", "unpaired_electrons": 0, "lowest_of_the_charges_tried_at_fermi_levels": "below 1.43 eV", "formation_energy_in_r2scan_ev": 4.27, "correction_included_in_hse06_ev": 0.38, "bonds_of_the_added_Sn": "N at 1.98, N at 1.99, N at 2.01, N at 2.08 Å", "unpaired_electrons_tried_in_either_method": [0], "starts": {"HSE06": 1, "r²SCAN": 15}, "largest_force_ev_per_angstrom": 0.02, "relaxed_positions_of_atoms_that_moved_over_0.15_angstrom": {"Al49": [4.9, 4.56, 4.16], "N68": [3.17, 3.28, 4.98], "N91": [8.17, 3.31, 7.23], "N94": [7.57, 6.81, 6.99]}}, {"charge": "0", "unpaired_electrons": 1, "carriers": "on or beside the defect", "formation_energy_in_r2scan_ev": 5.56, "bonds_of_the_added_Sn": "N at 2.03, N at 2.03, N at 2.08, N at 2.27, Al at 2.58 Å", "atoms_with_most_spin": [{"atom": "Sn108", "spin": 0.29}, {"atom": "N91", "spin": 0.23, "from_the_added_atom_angstrom": 2.1, "bonds": "Al at 1.87, Al at 1.93, Sn at 2.08, Al at 2.12 Å"}, {"atom": "N60", "spin": 0.12, "from_the_added_atom_angstrom": 2.3, "bonds": "Al at 1.92, Al at 1.94, Al at 2.00, Al at 2.04, Sn at 2.27 Å"}, {"atom": "Al24", "spin": 0.1, "from_the_added_atom_angstrom": 2.6, "bonds": "N at 1.80, N at 1.93, N at 1.99, N at 2.12, Sn at 2.58 Å"}], "other_minima": [{"uncorrected_energy_over_this_in_hse06_ev": 0.25, "unpaired_electrons": 1}], "unpaired_electrons_tried_in_either_method": [1], "starts": {"HSE06": 2, "r²SCAN": 15}, "largest_force_ev_per_angstrom": 0.018, "relaxed_positions_of_atoms_that_moved_over_0.15_angstrom": {"Al42": [4.86, 9.84, 0.34], "Al51": [6.85, 7.92, 0.3], "Al52": [8.12, 7.55, 8.58], "Al53": [8.34, 0.26, 1.44], "N60": [7.5, 6.18, 9.96], "N61": [6.35, 10.76, 1.31], "N75": [5.11, 8.06, 0.61], "N91": [8.1, 3.17, 7.11], "Sn108": [7.7, 4.99, 8.03]}}, {"charge": "−1", "unpaired_electrons": 0, "carriers": "on or beside the defect", "lowest_of_the_charges_tried_at_fermi_levels": "above 1.43 eV", "formation_energy_in_r2scan_ev": 5.88, "correction_included_in_hse06_ev": -0.09, "bonds_of_the_added_Sn": "N at 2.06, N at 2.09, N at 2.16, Al at 2.49 Å", "unpaired_electrons_tried_in_either_method": [0, 2], "starts": {"HSE06": 1, "r²SCAN": 32}, "largest_force_ev_per_angstrom": 0.032, "relaxed_positions_of_atoms_that_moved_over_0.15_angstrom": {"Al12": [6.27, 2.45, 7.74], "Al24": [10.05, 3.75, 8.66], "Al25": [4.58, 5.39, 8.54], "Al31": [2.03, 4.14, 8.46], "Al34": [9.18, 1.5, 6.63], "Al36": [1.12, 0.98, 7.92], "Al39": [8.28, 3.47, 5.07], "Al41": [3.49, 3.17, 6.56], "Al42": [4.86, 9.82, 0.34], "Al44": [4.32, 6.09, 1.93], "Al46": [3.96, 0.73, 7.37], "Al51": [6.85, 7.86, 0.3], "Al53": [8.33, 0.23, 1.47], "N54": [9.96, 3.17, 10.41], "N55": [0.76, 10.09, 6.99], "N60": [7.51, 6.16, 10.01], "N61": [6.35, 10.75, 1.31], "N68": [2.6, 3.06, 5.04], "N69": [4.99, 2.06, 6.49], "N75": [5.1, 8.04, 0.62], "N83": [10.3, 2.02, 8.02], "N88": [0.5, 5.11, 8.04], "N89": [6.54, 3.57, 4.15], "N91": [7.77, 2.79, 6.69], "N96": [3.3, 4.85, 7.36], "N100": [6.0, 4.2, 8.49], "Sn108": [7.89, 4.64, 7.79]}}]}